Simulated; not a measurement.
{"conductor": "Cu (fcc)", "boundary": "Σ19 (331)[1-10] symmetric tilt boundary", "disorientation_deg": 26.5, "guest": "P", "series": ["The resistance that guests add to the Σ19 (331)[1-10] symmetric tilt boundary of Cu (fcc)", "The resistance that P adds to conductors' grain boundaries"], "method": "Landauer transmission at zero bias between two semi-infinite perfect crystals, from plane-wave PAW DFT in our DFT code, in r²SCAN, PBEsol and LAK (the meta-GGA of Lebeda, Aschebrock and Kümmel), all on one structure. The junction's potential comes from a slab of 130 atoms, with about 15 Å or more of each crystal, k-points that span 38 Å or more, a Gaussian smearing of 0.1 eV and no search for lower electronic states. Each crystal's potential comes from a bulk run of its own. The plane waves fade out smoothly around 450 eV in r²SCAN, 360 eV in PBEsol and 570 eV in LAK. The conductance per area, G, is averaged over the electrons' energies at 300 K, with the atoms at rest, and is summed over 924 inequivalent k-points in r²SCAN, which the program refined. With G₁ and G₂ the perfect crystals' ballistic conductances, the specific resistance is 1/G − (1/G₁ + 1/G₂)/2, a formula that takes the arriving electrons' directions to be randomised. 1 fΩ m² is 10⁻¹⁵ Ω m². Those sizes and methods are of the cell with 3.59 guests per nm². The clean boundary has the same cutoffs, in its own repeat.", "structure_found_by": "The clean boundary is flat, ordered and at 0 K. 4,883 trials on interatomic potentials, ranked by the learned potential PET-MAD, proposed its forms. r²SCAN relaxed the best in a periodic bicrystal, whose boundaries are about 12 Å apart, and this is the lowest that ended soundly, or the simplest that ties with it. It was then set between two perfect crystals at r²SCAN's lattice, which were held at the offset of that bicrystal's grains, and r²SCAN relaxed the 24 Å between them again, in a slab with about 7 Å or more of each. At 0.9 guests per nm², a learned potential proposed the guest's sites, r²SCAN relaxed 7 of them, and the lowest sound one was taken. Each denser cell starts from that site in a smaller repeat, with no new search, so it needn't be the lowest form at its coverage, and whether it would form wasn't calculated. Every cell was relaxed as a bicrystal with guests at one of its two boundaries, whose grains could part and slide, and then between perfect crystals as the clean one was. The guests are an ordered array, and not a random one. The dilute guest had no moment over 0.1 μB, so no cell has spin.", "tests": "On 15 ordered grain boundaries in 11 conductors, 25 Å of each crystal in the slab changed the resistance by at most 0.5%. Relaxing a region about 10 Å thicker around each of those boundaries changed its resistance by at most 2%. As a second code, SIESTA with TBtrans repeated 200 of our smaller ordered boundaries in PBEsol, on the same structures and by the same formula. Of those, 95 had a guest, and 183 were drawn at random. It gave no result on 2 more. Our DFT code's whole resistance differed from SIESTA's by a median 1.3%, and by at most 20%. In seven null tests, in which the guest was the host's own atom in a shaken supercell, the resistance came within 1.5% of the clean boundary's, and our margin for a real change is twice that. Without the refined run, what the guests add in the main method moved by a median 0.2% of the clean boundary's resistance, and by at most 3%, in 51 cells of 19 cases. A null test at copper's coherent twin was then 3.6% off, so without that run the margin is 7% at a boundary that reflects under a tenth.", "lab_check": "We found no usable measurement of what a known amount of an impurity adds to a boundary's resistance. On elemental metals' clean boundaries this method missed its lab check, as in earlier studies, since real polycrystals resisted up to several times as much.", "the_dilute_site": {"about": "In r²SCAN and PBEsol, on r²SCAN's structures, scaled to each method's lattice, at a fixed length and at 0 K. A negative energy favours the boundary over the guest's lowest site in the bulk. No such energy is given in RPBE, where another form or spin state of the guest at this boundary lies over 0.05 eV below this one. In 20 tests, twice the area moved such an energy by about 0.04 eV on average (3 to 6% of the mean size), and by 0.2 eV at most. The lab check above isn't of these energies.", "sort": "in place of Cu", "distance_from_the_boundary's_plane_A": 1.0, "segregation_energy_eV": {"r²SCAN": -0.53, "PBEsol": -0.5}}, "by_coverage": [{"guests_per_nm2": 0.9, "guests'_spacing_along_their_rows_and_between_those_A": [10.1, 11.0], "doubts": ["Some of these results are doubtful; see the notes after them."], "results": {"r²SCAN": {"specific_resistance_fOhm_m2": 0.298, "conductance_per_fOhm_m2": 0.8593, "perfect_crystal's_ballistic_conductance_per_fOhm_m2": 1.16, "percent_of_channels_reflected": 25.6, "program's_estimate_of_the_k_sum's_error_in_the_conductance_percent": 0.7}, "PBEsol": {"specific_resistance_fOhm_m2": 0.291, "conductance_per_fOhm_m2": 0.8652, "perfect_crystal's_ballistic_conductance_per_fOhm_m2": 1.16, "percent_of_channels_reflected": 25.2, "program's_estimate_of_the_k_sum's_error_in_the_conductance_percent": 0.8}, "LAK": {"specific_resistance_fOhm_m2": 0.311, "conductance_per_fOhm_m2": 0.8483, "perfect_crystal's_ballistic_conductance_per_fOhm_m2": 1.15, "percent_of_channels_reflected": 26.4, "program's_estimate_of_the_k_sum's_error_in_the_conductance_percent": 0.7}}, "clean_boundary's_specific_resistance_fOhm_m2": {"r²SCAN": 0.255, "PBEsol": 0.252, "LAK": 0.264}, "added_resistance_fOhm_m2": {"r²SCAN": 0.044, "PBEsol": 0.039, "LAK": 0.047}, "added_as_percent_of_the_clean": {"r²SCAN": 17, "PBEsol": 15, "LAK": 18}, "agreement": "All 3 methods with a value have it raise the resistance, by 15% to 18%.", "in_r²SCAN": {"guest's_neighbours_within_1.25_times_its_shortest_bonds_A": {"Cu": [2.36, 2.39, 2.39, 2.39, 2.39, 2.39, 2.48, 2.48, 2.57, 2.57]}, "widening_over_the_clean_boundary_A": 0.0, "grains'_slide_from_the_start_A": 0.09, "largest_change_in_a_distance_under_3.5_A_from_the_start_A": 0.07, "guest's_Bader_charge_e": -0.57}, "notes_on_the_results": {"doubts": ["In r²SCAN and PBEsol and LAK this cell or the clean one lacks the second, refined self-consistent run, so their difference is less sure."]}}, {"guests_per_nm2": 3.59, "guests'_spacing_along_their_rows_and_between_those_A": [2.5, 11.0], "doubts": ["Some of these results are doubtful; see the notes after them."], "results": {"r²SCAN": {"specific_resistance_fOhm_m2": 0.45, "conductance_per_fOhm_m2": 0.7601, "perfect_crystal's_ballistic_conductance_per_fOhm_m2": 1.16, "percent_of_channels_reflected": 34.2, "program's_estimate_of_the_k_sum's_error_in_the_conductance_percent": 0.4}, "PBEsol": {"specific_resistance_fOhm_m2": 0.429, "conductance_per_fOhm_m2": 0.773, "perfect_crystal's_ballistic_conductance_per_fOhm_m2": 1.16, "percent_of_channels_reflected": 33.2, "program's_estimate_of_the_k_sum's_error_in_the_conductance_percent": 0.4}, "LAK": {"specific_resistance_fOhm_m2": 0.477, "conductance_per_fOhm_m2": 0.7447, "perfect_crystal's_ballistic_conductance_per_fOhm_m2": 1.15, "percent_of_channels_reflected": 35.5, "program's_estimate_of_the_k_sum's_error_in_the_conductance_percent": 0.3}}, "clean_boundary's_specific_resistance_fOhm_m2": {"r²SCAN": 0.255, "PBEsol": 0.252, "LAK": 0.264}, "added_resistance_fOhm_m2": {"r²SCAN": 0.196, "PBEsol": 0.177, "LAK": 0.213}, "added_as_percent_of_the_clean": {"r²SCAN": 77, "PBEsol": 70, "LAK": 81}, "agreement": "All 3 methods with a value have it raise the resistance, by 70% to 81%.", "in_r²SCAN": {"guest's_neighbours_within_1.25_times_its_shortest_bonds_A": {"Cu": [2.34, 2.35, 2.38, 2.38, 2.38, 2.38, 2.46, 2.46], "P": [2.53, 2.53]}, "widening_over_the_clean_boundary_A": 0.01, "grains'_slide_from_the_start_A": 0.33, "largest_change_in_a_distance_under_3.5_A_from_the_start_A": 0.25, "guest's_Bader_charge_e": -0.47}, "notes_on_the_results": {"doubts": ["In r²SCAN and PBEsol and LAK this cell or the clean one lacks the second, refined self-consistent run, so their difference is less sure."]}}], "the_boundary": {"about": "In r²SCAN, for the clean boundary in the periodic bicrystal. A bond joins atoms within 3.05 Å. An atom is disturbed if its neighbours lie, as a root mean square, over a tenth of the shortest bond from their places in either grain.", "lattice_constants_A": [3.576, 3.576, 3.576], "energy_J_m2": 0.893, "excess_volume_A3_per_A2": 0.22, "repeat's_area_A2": 27.9, "the_boundary's_plane_is": "a glide plane", "disturbed_atoms_per_nm2": 43.1, "net_bonds_missing_per_nm2": 21.5, "shortest_distances_A": {"bicrystal": {"Cu–Cu": 2.39}, "bulk": {"Cu–Cu": 2.53}}}, "structure_at_3.59_guests_per_nm2": {"guest's_place_among_the_atoms_between_counted_from_0": 27, "repeat_in_the_plane_A": [[2.5284, 0.0, 0.0], [0.0, 11.0209, 0.0]], "lower_crystal": {"fills_the_heights_below_A": -0.302, "vectors_A": [[-2.5284, 0.0, 0.0], [-1.2642, -5.5105, 0.0], [1.2642, 2.0302, 0.8203]], "atoms_A": [["Cu", 0.0, 2.741, 5.85]]}, "atoms_between_A": [["Cu", 1.264, 10.572, 0.106], ["Cu", 0.0, 5.061, 0.106], ["Cu", 0.0, 1.577, 0.926], ["Cu", 1.264, 7.092, 0.926], ["Cu", 1.264, 3.605, 1.746], ["Cu", 0.0, 9.124, 1.742], ["Cu", 0.0, 5.64, 2.56], ["Cu", 1.264, 0.129, 2.571], ["Cu", 1.264, 7.682, 3.384], ["Cu", 0.0, 2.151, 3.392], ["Cu", 0.0, 9.709, 4.213], ["Cu", 1.264, 4.184, 4.201], ["Cu", 1.264, 0.701, 5.051], ["Cu", 0.0, 6.232, 5.005], ["Cu", 0.0, 2.718, 5.847], ["Cu", 1.264, 8.268, 5.849], ["Cu", 1.264, 4.78, 6.629], ["Cu", 0.0, 10.287, 6.707], ["Cu", 0.0, 6.813, 7.46], ["Cu", 1.264, 1.264, 7.546], ["Cu", 0.0, 3.324, 8.244], ["Cu", 1.264, 8.81, 8.301], ["Cu", 1.264, 5.394, 9.061], ["Cu", 0.0, 10.902, 9.296], ["Cu", 1.264, 1.951, 9.996], ["Cu", 0.0, 7.274, 10.111], ["Cu", 0.0, 3.953, 10.59], ["P", 1.264, 9.236, 10.599], ["Cu", 1.264, 5.711, 11.709], ["Cu", 1.264, 0.264, 11.748], ["Cu", 1.264, 3.338, 12.573], ["Cu", 0.0, 9.14, 12.616], ["Cu", 0.0, 1.477, 13.493], ["Cu", 1.264, 7.185, 13.532], ["Cu", 0.0, 5.046, 14.028], ["Cu", 1.264, 10.529, 14.283], ["Cu", 1.264, 3.033, 15.043], ["Cu", 0.0, 8.551, 15.137], ["Cu", 1.264, 6.441, 15.862], ["Cu", 0.0, 0.985, 15.92], ["Cu", 0.0, 4.451, 16.663], ["Cu", 1.264, 9.985, 16.754], ["Cu", 1.264, 2.44, 17.527], ["Cu", 0.0, 7.914, 17.527], ["Cu", 1.264, 5.886, 18.331], ["Cu", 0.0, 0.412, 18.373], ["Cu", 0.0, 3.876, 19.16], ["Cu", 1.264, 9.378, 19.175], ["Cu", 1.264, 1.852, 19.997], ["Cu", 0.0, 7.342, 19.978], ["Cu", 0.0, 10.831, 20.815], ["Cu", 1.264, 5.318, 20.805], ["Cu", 1.264, 8.793, 21.628], ["Cu", 0.0, 3.292, 21.632], ["Cu", 0.0, 6.764, 22.446], ["Cu", 1.264, 1.257, 22.452], ["Cu", 1.264, 4.736, 23.271], ["Cu", 0.0, 10.244, 23.27]], "upper_crystal": {"fills_the_heights_above_A": 23.677, "vectors_A": [[2.5284, 0.0, 0.0], [1.2642, 5.5105, 0.0], [-1.2642, -2.0302, 0.8203]], "atoms_A": [["Cu", 0.0, 7.924, 17.525]]}}, "run_times": ["r²SCAN relaxation between two leads, in our DFT code (94 atoms): 16 s on one H200.", "r²SCAN relaxation of a bicrystal and its third vector, in our DFT code, 2 runs (224 atoms): 126 to 207 s each on 32 vCPUs (AMD EPYC, AMD EPYC 9755).", "r²SCAN relaxation between two leads, in our DFT code, in which at least one calculation stopped for want of memory: 714 s on 32 vCPUs (AMD EPYC 9755).", "r²SCAN relaxation between two leads, in our DFT code (376 atoms): 54 s on one H100.", "r²SCAN transmission in our DFT code (520 atoms): 596 s on one H100.", "PBEsol transmission in our DFT code (520 atoms): 524 s on one H100.", "LAK transmission in our DFT code (520 atoms): 1,834 s on one H100.", "r²SCAN transmission in our DFT code, 2 runs (130 atoms): 806 to 1,629 s each on 32 vCPUs (Intel Xeon).", "PBEsol transmission in our DFT code, 2 runs (130 atoms): 418 to 1,514 s each on 32 vCPUs (AMD EPYC).", "LAK transmission in our DFT code, 2 runs (130 atoms): 1,282 to 1,317 s each on 32 vCPUs (AMD EPYC, Intel Xeon).", "r²SCAN relaxation of a bicrystal and its third vector, in our DFT code, 2 runs (56 atoms): 52 to 116 s each on 16 vCPUs (AMD EPYC 9755).", "r²SCAN relaxation between two leads, in our DFT code (94 atoms): 137 s on 32 vCPUs (AMD EPYC)."]}